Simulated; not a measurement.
{"material": "amorphous As₃₃Se₆₇", "family": "selector and phase-change alloys", "design": {"base": "Se", "second": "As", "second_percent": 33, "third": null, "third_percent": 0, "fourth": null, "fourth_percent": 0}, "nominal_atomic_percent": {"As": 33.0, "Se": 67.0}, "method": "A learned potential (a NEP) cooled 6 melts of about 100 atoms (starting temperature 1200 K) at 0.7 K/ps, under 0.3 GPa, and another, PET-MAD, annealed them. r²SCAN+rVV10 then relaxed each glass's atoms and volume at 0 K. The melts were cooled under a load, which was chosen to bring six trial glasses near their measured densities. So fast a quench leaves more disorder than a real glass has, and the composition may really crystallise or unmix. The cells were relaxed in r²SCAN+rVV10 at one k-point, without spin, first by VASP and then more tightly by our DFT code, which moved a cell's atoms by up to 1.32 Å. The density, the neighbours, the spectrum and HSE06's levels are our DFT code's, of the cells as it left them. The moduli, the formation energy and any dielectric constant are VASP's, of the cells as VASP had left them. A cell counts as relaxed if no force is over 0.15 eV/Å. A learned potential proposes how the ions follow a strain or a field, and directions in which it slides are pinned. That can leave one cell's modulus a fifth too high. The moduli are Voigt's averages, an upper bound. Neighbours are counted within 0.4 Å of the sum of their covalent radii but not across four-membered rings, and their means are over the atoms. The mean bond length averages each kind of bond's median. The formation energy is from the elements' crystals and molecules, whose runs had their own cutoff and k-meshes, with no correction. The electrons' responses are plain r²SCAN's. The spectrum is our DFT code's, of independent electrons on a 2×2×2 mesh, with the empty bands raised by HSE06's shift. Tauc's line is fitted where α is 100,000 to 400,000 per cm. The index is at 1550 nm, from that spectrum alone. The index leaves out the defects' absorption, below the Tauc gap or under 0.25 eV in r²SCAN. From that cut up to the foot of the range of Tauc's fit, or to 0.2 eV above the cut if that is higher, ε₂ is capped by a curve of Tauc's form, (1 − cut/E)², which is scaled to meet the spectrum there, so that ε₂ falls to zero with no step. That shape is a choice. The index's standard error holds the cut and the cap still. A nearly gapless cell's index can be a fifth from the others'. The gap between a cell's HSE06 levels is left out where its gap at Γ in r²SCAN+rVV10 is under 0.25 eV, as such a cell may have a lower state with spin. In plain r²SCAN the mean gap of the cells whose HSE06 gaps are given is 1.27 eV at Γ, but 1.16 eV on the spectrum's mesh, so a gap at Γ can overstate a cell's band gap.", "check_against_measurements": {"summary": "Against measurements on chalcogenide films and glasses, this method's mean error, and its root-mean-square error in a change, were: density 3% low and 4% (32 cases, and 1 with no value); Young's modulus 14% low and 20% (32 cases); index 7% high and 11% (18 cases); dielectric constant κ 4% high and 24% (8 cases, and 2 with no value); Tauc gap 22% low and 29% (27 cases). Over amorphous materials of all sorts, they were 1% high and 2% for 50 bond lengths, and 1% high and 13% for 53 coordination numbers. Between like materials the Tauc gap did no better than predicting no change. There were too few cases to judge dielectric constant κ. No formation energy or thermal conductivity was compared. The check didn't have the cap on the spectrum, or our DFT code's relaxation, spectra and levels, so the errors with those are untested.", "properties": {"density": {"bar": "met", "least_change_taken_as_resolved": "10%"}, "Young's modulus": {"bar": "missed, with an error in a change of 20%, against a bar of 13% and 44% for predicting no change", "least_change_taken_as_resolved": "22%"}, "refractive index": {"bar": "missed, with an error in a change of 11%, against a bar of 3.5% and 22% for predicting no change", "least_change_taken_as_resolved": "13%"}, "mean bond length": {"bar": "missed, with an error in a change of 2.7% among films, against a bar of 2% and 22% for predicting no change", "least_change_taken_as_resolved": "4%"}, "mean coordination number": {"bar": "missed, with an error in a change of 13% (15% among films), against a bar of 10% and 69% for predicting no change", "least_change_taken_as_resolved": "17%"}}, "failed": {"Tauc gap, between like materials": "an error in a change of 29%, against a bar of 9% and 24% for predicting no change"}}, "density_g_per_cm3": {"mean": 4.403, "standard_error": 0.025, "cells": 6}, "youngs_modulus_gpa": null, "refractive_index": {"mean": 2.782, "standard_error": 0.024, "cells": 6}, "static_dielectric_constant": {"mean": 10.002, "standard_error": 0.487, "cells": 3}, "tauc_gap_ev": {"mean": 1.624, "standard_error": 0.02, "cells": 6}, "mean_coordination": {"mean": 2.33, "standard_error": 0.005, "cells": 6}, "mean_bond_length_angstrom": {"mean": 2.414, "standard_error": 0.001, "cells": 6}, "formation_energy_ev_per_atom": {"mean": -0.018, "standard_error": 0.004, "cells": 6}, "reuss_lower_bound_on_youngs_modulus_gpa": null, "neighbours": {"As": {"As": {"number": 0.051, "median_distance_angstrom": 2.498}, "Se": {"number": 2.949, "median_distance_angstrom": 2.424}}, "Se": {"As": {"number": 1.453, "median_distance_angstrom": 2.424}, "Se": {"number": 0.547, "median_distance_angstrom": 2.356}}}, "spectrum": {"note": "Near and below the gap it includes the defect states that so fast a quench leaves. There one cell's transition can dominate, and so coarse a mesh can exaggerate it. Points that those lowest transitions dominate are left out.", "photon_energy_ev": [1.1, 1.6, 2.1, 2.6, 3.1, 3.6, 4.1, 4.6], "epsilon_2": [0.297, 0.262, 1.723, 5.02, 7.692, 9.177, 9.487, 9.401]}, "each_cells_hse06_gap_between_levels_at_gamma_ev": [1.379, 1.878, null, 1.877, 1.957, 1.721], "hse06_shift_of_the_spectrum_ev": 0.511, "each_cells_refractive_index": [2.833, 2.707, 2.815, 2.752, 2.733, 2.85], "notes_on_the_results": {"why_null": "Values of youngs_modulus_gpa and reuss_lower_bound_on_youngs_modulus_gpa that aren't known to be sound are left out.", "remarks": ["Cell 3 gave no response to a field. As VASP had left it, its gap in r²SCAN is under 0.25 eV, which is too narrow for a finite field.", "HSE06's highest filled and lowest empty levels at Γ may be a defect's.", "HSE06's shift is how much further apart it puts the six levels on each side of the gap, on average, than r²SCAN does.", "Tauc's line is fitted to the cells' mean r²SCAN spectrum of independent electrons, raised by HSE06's shift, where α is 100,000 to 400,000 cm⁻¹.", "The cells that have a spectrum have a mean density of 4.403 g/cm³.", "The index depends on the place and the shape of its cut. With a linear ramp from 0.2 eV below the cut to 0.2 eV above it, in place of the cap, it would be 2.786."]}, "run_times": ["melt and quench on a learned NEP in LAMMPS, and an anneal on PET-MAD-S 1.6, 6 runs (97 to 103 atoms): 703 to 1,156 s each on 4 vCPUs (AMD EPYC, Intel Xeon).", "r²SCAN+rVV10 relaxation in our DFT code, 6 runs (97 to 103 atoms): 152 to 455 s each on 8 vCPUs (AMD EPYC, Intel Xeon).", "r²SCAN optical spectrum and HSE06 levels in our DFT code, 6 runs (97 to 103 atoms): 105 to 229 s each on 16 vCPUs (AMD EPYC, Intel Xeon)."]}